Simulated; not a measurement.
{"formula": "Y3MgAu3In2", "space_group": "Amm2", "property": "Bader charges", "method": {"name": "r²SCAN, with Bader's analysis of the density", "program": "our DFT code", "known_error": "In our tests on over 100 crystals, our DFT code's and VASP's mean charges of an element differed by 0.01 e in the median, and by about 0.3 e at most, in perchlorates, where our DFT code's match a calculation with all the electrons."}, "notes": ["Sites are numbered by element in the order of the structure's list, and are given only where an element's atoms differ by 0.05 e or more.", "A Bader charge is not an oxidation state: in a salt it's usually smaller, and in an alloy it also counts how the atoms share the space.", "Our own script averages the atoms' charges, and gives any maximum of the density on a bond between two like atoms of a non-metal or metalloid to those atoms.", "Electrons between the atoms, as in an electride, count as an atom's unless the density has a maximum there.", "The values leave out spin–orbit coupling."], "values": {"mean_charges_e": {"Y": 1.72, "Mg": 1.48, "Au": -2.09, "In": -0.18}, "charges_of_unlike_sites_e": {"Au1": -1.98, "Au2": -2.14}, "mean_basin_volumes_Å3": {"Y": 16.3, "Mg": 7.0, "Au": 33.1, "In": 24.5}}, "structure": {"cell": {"a": 3.95, "b": 13.444, "c": 7.696}, "sites": [["Y", "2a", 0, 0, 0], ["Y", "4d", 0, 0.2042, 0.3904], ["Mg", "2b", 0.5, 0, 0.3408], ["Au", "2a", 0, 0, 0.5819], ["Au", "4e", 0.5, 0.1625, 0.0995], ["In", "4e", 0.5, 0.1297, 0.7209]], "relaxed_in": "r²SCAN", "starting_structure": "a calculated one from the Open Quantum Materials Database"}, "ground_state": {"method": "r²SCAN", "program": "our DFT code", "energy_above_hull_meV_per_atom": 0, "magnetic_order": "none"}, "run_times": {"this_property": ["Our DFT code, r²SCAN single point with Bader charges (9 atoms, 480 k-points): 60 s on 4 vCPUs (AMD EPYC)."]}}